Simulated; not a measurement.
{"series": "2 H at the O vacancy of amorphous HfO₂ in a stack of amorphous HfO₂ on amorphous InGaZn₄O₇, by its depth at interface 1, amorphous InGaZn₄O₇ under amorphous HfO₂", "what_changes": "its depth, and with it the local bonds and strain, which differ from site to site", "about": "These values are gathered from the members' own records, and the series may have further members that aren't given here. A pair of members is compared in the methods that have both. The methods disagree on it if two put it in opposite orders, each by more than any stated margin, and it's otherwise too close to tell if one is within that margin. Signs are counted likewise. A percentage is null where the mean size is within the margin. Agreement between methods doesn't show that they're right.", "quantities": [{"quantity": "the binding energy against the free atoms or radicals, in eV, with the Fermi level at mid-gap in amorphous InGaZn₄O₇", "methods_and_checks": ["Plane-wave PAW DFT, with waves that fade out about a cutoff of 510 eV and end at 561, the one k-point (¼, ¼, ¼) and 0.01 eV of Gaussian smearing. The meta-GGA r²SCAN and the screened hybrid HSE06 each relaxed all the atoms, at a fixed lattice. The learned potential PET-MAD proposed the forms. Each defect is in its lowest held charge, and a group such as OH is whole unless a note says otherwise. A layer's band edges are calculated apart, in the same functional on a k-mesh, and lined up by the potential at its inner atoms. They are the bulk material's, and lack a thin layer's confinement, though a monolayer's are those of the lone sheet. A crystal's have r²SCAN's shift from spin–orbit coupling, which nothing else has, and a glass's lie in the tails of its bands. Against 10 measured activation energies of H₂'s reaction with dangling bonds and of the H's loss, with zero-point terms, HSE06 was 0.35 eV off on average (16% of their size). That missed our marks, but beat predicting no change between like cases. The others' mean misses were: HISS 0.36 eV (17%), r²SCAN 0.39 eV (18%). At the Si and Ge of a channel, its barriers counted from H₂ in the gas were on average 0.33 eV too low (21%), and its energies to free an H atom 0.48 eV too high (18%). Some of the measured barriers count from H₂ dissolved in the oxide, which could move that first error by 0.1 eV (6%) either way. Those are all in Si, SiGe, SiC or SiO₂, and no other material's, passivant's or step's energy was checked. r²SCAN's anharmonic X–H stretches were on average 2.6% from 12 measured ones, some of them on free surfaces. That failed our check, as it did no better between like cases than predicting no change. Against 10 measured levels of dangling bonds at Si and SiC under SiO₂, HSE06 was 0.58 eV off on average (28% of the gap). That failed our check, as it did no better between like cases than predicting no change. On Si its +1/0 levels were on average 0.31 eV too low (28%), and its 0/−1 levels 0.13 eV too high (12%). On SiC those of a C adatom over a second-layer C, which may not be the measured centre, were 2.01 eV too high (62%). Against 46 measured levels of main-group defects in bulk crystals, placed in the middle of such stacks' channels, HSE06 gave a value for 43, and was 0.13 eV off on average (7% of the gap). That missed our marks, but beat predicting no change between like cases. Against 24 measured levels of transition metals placed likewise, HSE06 was 0.18 eV off on average (13% of the gap). That passed our check. Against 9 measured levels in insulators, which are less surely assigned, HSE06 gave a value for 7, and was 0.54 eV off on average (8% of the insulator's calculated gap), mostly too low. That missed our marks, but beat predicting no change between like cases. Against 36 measured valence offsets at insulators, HSE06 was 0.73 eV off on average (36% of their size), mostly too low. That missed our marks, but beat predicting no change between like cases. HSE06's isotropic hyperfine couplings were a median of 22% from 9 measured ones. That missed our marks, but beat predicting no change between like cases."], "members": [{"member": "at a depth of 0.2 Å (O236, which was bonded to two Hf and one Zn)", "note": "At mid-gap HSE06 has the charge +2 when bare, and +4 with the passivant. In HSE06's charge +4 the passivant has left the vacancy's neighbours, and bonds only to O78 and O131. The vacancy has itself moved or spread, so that charge's energies and levels include a rearrangement, which the bare defect's may lack. Bare: In HSE06's charge +2 every held start rebonded, so that the defect left the site at which it was made, or spread into the glass. A level to a charge that stayed includes that rearrangement, which needn't be undone when the carrier returns. Bare: In HSE06's charge +1 the stack has rebonded well beyond the defect, and an atom over 5 Å away has moved by over 1 Å. Its energy and levels include that rearrangement. With the passivant: In HSE06's charge +4 every held start rebonded, so that the defect left the site at which it was made, or spread into the glass. A level to a charge that stayed includes that rearrangement, which needn't be undone when the carrier returns. With the passivant: In r²SCAN charge +2 lies 0.13 eV lower, by its relaxation alone, once the defect has moved to a site nearby, which isn't counted here. With the passivant: In HSE06's charge +2 the stack has rebonded well beyond the defect, and an atom over 5 Å away has moved by over 1 Å. Its energy and levels include that rearrangement.", "HSE06": 8.01, "HISS": 8.45, "r²SCAN": 7.31}, {"member": "at a depth of 1.0 Å (O191, which was bonded to two Hf and one Zn)", "note": "At mid-gap HSE06 has the charge +2 when bare, and +4 with the passivant. In HSE06's charge +4 the passivant has left the vacancy's neighbours, and bonds only to O80 and O234. The vacancy has itself moved or spread, so that charge's energies and levels include a rearrangement, which the bare defect's may lack. Bare: In HSE06's charge +2 every held start rebonded, so that the defect left the site at which it was made, or spread into the glass. A level to a charge that stayed includes that rearrangement, which needn't be undone when the carrier returns. With the passivant: In HSE06's charge +4 every held start rebonded, so that the defect left the site at which it was made, or spread into the glass. A level to a charge that stayed includes that rearrangement, which needn't be undone when the carrier returns. With the passivant: In r²SCAN charge +2 lies 1.46 eV lower, by its relaxation alone, once the defect has moved to a site nearby, which isn't counted here. With the passivant: In charge +4 and 0 the atoms ended in different forms in HSE06 and r²SCAN, so part of their difference is one of structure.", "HSE06": 8.22, "HISS": 8.61, "r²SCAN": 7.14}, {"member": "at a depth of 1.8 Å (O238, which was bonded to three Hf)", "note": "At mid-gap HSE06 has the charge +2 when bare, and +4 with the passivant. In HSE06's charge +4 the passivant has left the vacancy's neighbours, and bonds only to O142 and O81. That charge's energies and levels are those of the open vacancy with the passivant beside it. Bare: In HSE06's charge +2 every held start rebonded, so that the defect left the site at which it was made, or spread into the glass.", "HSE06": 7.59, "HISS": 7.91, "r²SCAN": 6.95}, {"member": "at a depth of 5.4 Å (O96, which was bonded to three Hf)", "note": "At mid-gap HSE06 has the charge +2 when bare, and +4 with the passivant. In HSE06's charge +4 the passivant has left the vacancy's neighbours, and bonds only to O185 and O112. The vacancy has itself moved or spread, so that charge's energies and levels include a rearrangement, which the bare defect's may lack. Bare: In HSE06's charge +2 every held start rebonded, so that the defect left the site at which it was made, or spread into the glass. A level to a charge that stayed includes that rearrangement, which needn't be undone when the carrier returns. With the passivant: In HSE06's charge +4 every held start rebonded, so that the defect left the site at which it was made, or spread into the glass. A level to a charge that stayed includes that rearrangement, which needn't be undone when the carrier returns.", "HSE06": 7.86, "HISS": 8.08, "r²SCAN": 7.31}], "agreement": {"margin": 0.05, "all methods": {"on_each_member's_sign": {"agree": 4, "disagree": 0}, "on_each_pair's_order": {"agree": 3, "disagree": 2, "too_close_to_tell": 1}}, "HISS against HSE06": {"on_each_member's_sign": {"agree": 4, "disagree": 0}, "on_each_pair's_order": {"agree": 6, "disagree": 0}, "mean_difference": 0.342, "mean_absolute_difference_as_percent_of_the_mean_size": 4.3, "mean_absolute_difference_in_changes_between_members_as_percent_of_their_mean_size": 35.8}, "r²SCAN against HSE06": {"on_each_member's_sign": {"agree": 4, "disagree": 0}, "on_each_pair's_order": {"agree": 3, "disagree": 2, "too_close_to_tell": 1}, "mean_difference": -0.743, "mean_absolute_difference_as_percent_of_the_mean_size": 9.4, "mean_absolute_difference_in_changes_between_members_as_percent_of_their_mean_size": 80.9}}}, {"quantity": "the energy that passivation takes up, in eV, with atoms exchanged with their elements and the Fermi level at mid-gap in amorphous InGaZn₄O₇"}, {"quantity": "the level +4/+2 with the passivant, in eV over the valence edge of amorphous InGaZn₄O₇", "methods_and_checks": ["Plane-wave PAW DFT, with waves that fade out about a cutoff of 510 eV and end at 561, the one k-point (¼, ¼, ¼) and 0.01 eV of Gaussian smearing. The meta-GGA r²SCAN and the screened hybrid HSE06 each relaxed all the atoms, at a fixed lattice. The learned potential PET-MAD proposed the forms. Each defect is in its lowest held charge, and a group such as OH is whole unless a note says otherwise. A layer's band edges are calculated apart, in the same functional on a k-mesh, and lined up by the potential at its inner atoms. They are the bulk material's, and lack a thin layer's confinement, though a monolayer's are those of the lone sheet. A crystal's have r²SCAN's shift from spin–orbit coupling, which nothing else has, and a glass's lie in the tails of its bands. Against 10 measured activation energies of H₂'s reaction with dangling bonds and of the H's loss, with zero-point terms, HSE06 was 0.35 eV off on average (16% of their size). That missed our marks, but beat predicting no change between like cases. The others' mean misses were: HISS 0.36 eV (17%), r²SCAN 0.39 eV (18%). At the Si and Ge of a channel, its barriers counted from H₂ in the gas were on average 0.33 eV too low (21%), and its energies to free an H atom 0.48 eV too high (18%). Some of the measured barriers count from H₂ dissolved in the oxide, which could move that first error by 0.1 eV (6%) either way. Those are all in Si, SiGe, SiC or SiO₂, and no other material's, passivant's or step's energy was checked. r²SCAN's anharmonic X–H stretches were on average 2.6% from 12 measured ones, some of them on free surfaces. That failed our check, as it did no better between like cases than predicting no change. Against 10 measured levels of dangling bonds at Si and SiC under SiO₂, HSE06 was 0.58 eV off on average (28% of the gap). That failed our check, as it did no better between like cases than predicting no change. On Si its +1/0 levels were on average 0.31 eV too low (28%), and its 0/−1 levels 0.13 eV too high (12%). On SiC those of a C adatom over a second-layer C, which may not be the measured centre, were 2.01 eV too high (62%). Against 46 measured levels of main-group defects in bulk crystals, placed in the middle of such stacks' channels, HSE06 gave a value for 43, and was 0.13 eV off on average (7% of the gap). That missed our marks, but beat predicting no change between like cases. Against 24 measured levels of transition metals placed likewise, HSE06 was 0.18 eV off on average (13% of the gap). That passed our check. Against 9 measured levels in insulators, which are less surely assigned, HSE06 gave a value for 7, and was 0.54 eV off on average (8% of the insulator's calculated gap), mostly too low. That missed our marks, but beat predicting no change between like cases. Against 36 measured valence offsets at insulators, HSE06 was 0.73 eV off on average (36% of their size), mostly too low. That missed our marks, but beat predicting no change between like cases. HSE06's isotropic hyperfine couplings were a median of 22% from 9 measured ones. That missed our marks, but beat predicting no change between like cases."], "members": [{"member": "at a depth of 0.2 Å (O236, which was bonded to two Hf and one Zn)", "note": "In HSE06's charge +4 the passivant has left the vacancy's neighbours, and bonds only to O78 and O131. The vacancy has itself moved or spread, so that charge's energies and levels include a rearrangement, which the bare defect's may lack. Bare: In HSE06's charge +2 every held start rebonded, so that the defect left the site at which it was made, or spread into the glass. A level to a charge that stayed includes that rearrangement, which needn't be undone when the carrier returns. Bare: In HSE06's charge +1 the stack has rebonded well beyond the defect, and an atom over 5 Å away has moved by over 1 Å. Its energy and levels include that rearrangement. With the passivant: In HSE06's charge +4 every held start rebonded, so that the defect left the site at which it was made, or spread into the glass. A level to a charge that stayed includes that rearrangement, which needn't be undone when the carrier returns. With the passivant: In r²SCAN charge +2 lies 0.13 eV lower, by its relaxation alone, once the defect has moved to a site nearby, which isn't counted here. With the passivant: In HSE06's charge +2 the stack has rebonded well beyond the defect, and an atom over 5 Å away has moved by over 1 Å. Its energy and levels include that rearrangement.", "HSE06": 3.31, "HISS": 3.93, "TASK": 2.69, "r²SCAN": 2.34}, {"member": "at a depth of 1.0 Å (O191, which was bonded to two Hf and one Zn)", "note": "In HSE06 these two charges are never the lowest together. In HSE06's charge +4 the passivant has left the vacancy's neighbours, and bonds only to O80 and O234. The vacancy has itself moved or spread, so that charge's energies and levels include a rearrangement, which the bare defect's may lack. Bare: In HSE06's charge +2 every held start rebonded, so that the defect left the site at which it was made, or spread into the glass. A level to a charge that stayed includes that rearrangement, which needn't be undone when the carrier returns. With the passivant: In HSE06's charge +4 every held start rebonded, so that the defect left the site at which it was made, or spread into the glass. A level to a charge that stayed includes that rearrangement, which needn't be undone when the carrier returns. With the passivant: In r²SCAN charge +2 lies 1.46 eV lower, by its relaxation alone, once the defect has moved to a site nearby, which isn't counted here. With the passivant: In charge +4 and 0 the atoms ended in different forms in HSE06 and r²SCAN, so part of their difference is one of structure.", "HSE06": 3.53, "HISS": 4.17, "TASK": 2.44, "r²SCAN": 2.35}, {"member": "at a depth of 1.8 Å (O238, which was bonded to three Hf)", "note": "In HSE06's charge +4 the passivant has left the vacancy's neighbours, and bonds only to O142 and O81. That charge's energies and levels are those of the open vacancy with the passivant beside it. Bare: In HSE06's charge +2 every held start rebonded, so that the defect left the site at which it was made, or spread into the glass.", "HSE06": 3.1, "HISS": 3.7, "TASK": 2.2, "r²SCAN": 2.13}, {"member": "at a depth of 5.4 Å (O96, which was bonded to three Hf)", "note": "In HSE06's charge +4 the passivant has left the vacancy's neighbours, and bonds only to O185 and O112. The vacancy has itself moved or spread, so that charge's energies and levels include a rearrangement, which the bare defect's may lack. Bare: In HSE06's charge +2 every held start rebonded, so that the defect left the site at which it was made, or spread into the glass. A level to a charge that stayed includes that rearrangement, which needn't be undone when the carrier returns. With the passivant: In HSE06's charge +4 every held start rebonded, so that the defect left the site at which it was made, or spread into the glass. A level to a charge that stayed includes that rearrangement, which needn't be undone when the carrier returns.", "HSE06": 3.04, "HISS": 3.57, "TASK": 2.27, "r²SCAN": 2.1}], "agreement": {"margin": 0.05, "HISS against HSE06": {"on_each_member's_sign": {"agree": 4, "disagree": 0}, "on_each_pair's_order": {"agree": 6, "disagree": 0}, "mean_difference": 0.598, "mean_absolute_difference_as_percent_of_the_mean_size": 18.4, "mean_absolute_difference_in_changes_between_members_as_percent_of_their_mean_size": 20.8}, "TASK against HSE06": {"on_each_member's_sign": {"agree": 4, "disagree": 0}, "on_each_pair's_order": {"agree": 4, "disagree": 2}, "mean_difference": -0.845, "mean_absolute_difference_as_percent_of_the_mean_size": 26.0, "mean_absolute_difference_in_changes_between_members_as_percent_of_their_mean_size": 91.7}, "r²SCAN against HSE06": {"on_each_member's_sign": {"agree": 4, "disagree": 0}, "on_each_pair's_order": {"agree": 4, "disagree": 0, "too_close_to_tell": 2}, "mean_difference": -1.02, "mean_absolute_difference_as_percent_of_the_mean_size": 31.3, "mean_absolute_difference_in_changes_between_members_as_percent_of_their_mean_size": 42.9}}}, {"quantity": "the level +2/+1 with the passivant, in eV over the valence edge of amorphous InGaZn₄O₇", "methods_and_checks": ["Plane-wave PAW DFT, with waves that fade out about a cutoff of 510 eV and end at 561, the one k-point (¼, ¼, ¼) and 0.01 eV of Gaussian smearing. The meta-GGA r²SCAN and the screened hybrid HSE06 each relaxed all the atoms, at a fixed lattice. The learned potential PET-MAD proposed the forms. Each defect is in its lowest held charge, and a group such as OH is whole unless a note says otherwise. A layer's band edges are calculated apart, in the same functional on a k-mesh, and lined up by the potential at its inner atoms. They are the bulk material's, and lack a thin layer's confinement, though a monolayer's are those of the lone sheet. A crystal's have r²SCAN's shift from spin–orbit coupling, which nothing else has, and a glass's lie in the tails of its bands. Against 10 measured activation energies of H₂'s reaction with dangling bonds and of the H's loss, with zero-point terms, HSE06 was 0.35 eV off on average (16% of their size). That missed our marks, but beat predicting no change between like cases. The others' mean misses were: HISS 0.36 eV (17%), r²SCAN 0.39 eV (18%). At the Si and Ge of a channel, its barriers counted from H₂ in the gas were on average 0.33 eV too low (21%), and its energies to free an H atom 0.48 eV too high (18%). Some of the measured barriers count from H₂ dissolved in the oxide, which could move that first error by 0.1 eV (6%) either way. Those are all in Si, SiGe, SiC or SiO₂, and no other material's, passivant's or step's energy was checked. r²SCAN's anharmonic X–H stretches were on average 2.6% from 12 measured ones, some of them on free surfaces. That failed our check, as it did no better between like cases than predicting no change. Against 10 measured levels of dangling bonds at Si and SiC under SiO₂, HSE06 was 0.58 eV off on average (28% of the gap). That failed our check, as it did no better between like cases than predicting no change. On Si its +1/0 levels were on average 0.31 eV too low (28%), and its 0/−1 levels 0.13 eV too high (12%). On SiC those of a C adatom over a second-layer C, which may not be the measured centre, were 2.01 eV too high (62%). Against 46 measured levels of main-group defects in bulk crystals, placed in the middle of such stacks' channels, HSE06 gave a value for 43, and was 0.13 eV off on average (7% of the gap). That missed our marks, but beat predicting no change between like cases. Against 24 measured levels of transition metals placed likewise, HSE06 was 0.18 eV off on average (13% of the gap). That passed our check. Against 9 measured levels in insulators, which are less surely assigned, HSE06 gave a value for 7, and was 0.54 eV off on average (8% of the insulator's calculated gap), mostly too low. That missed our marks, but beat predicting no change between like cases. Against 36 measured valence offsets at insulators, HSE06 was 0.73 eV off on average (36% of their size), mostly too low. That missed our marks, but beat predicting no change between like cases. HSE06's isotropic hyperfine couplings were a median of 22% from 9 measured ones. That missed our marks, but beat predicting no change between like cases."], "members": [{"member": "at a depth of 0.2 Å (O236, which was bonded to two Hf and one Zn)", "note": "In HSE06 these two charges are never the lowest together. In HSE06's charge +4 the passivant has left the vacancy's neighbours, and bonds only to O78 and O131. The vacancy has itself moved or spread, so that charge's energies and levels include a rearrangement, which the bare defect's may lack. Bare: In HSE06's charge +2 every held start rebonded, so that the defect left the site at which it was made, or spread into the glass. A level to a charge that stayed includes that rearrangement, which needn't be undone when the carrier returns. Bare: In HSE06's charge +1 the stack has rebonded well beyond the defect, and an atom over 5 Å away has moved by over 1 Å. Its energy and levels include that rearrangement. With the passivant: In HSE06's charge +4 every held start rebonded, so that the defect left the site at which it was made, or spread into the glass. A level to a charge that stayed includes that rearrangement, which needn't be undone when the carrier returns. With the passivant: In r²SCAN charge +2 lies 0.13 eV lower, by its relaxation alone, once the defect has moved to a site nearby, which isn't counted here. With the passivant: In HSE06's charge +2 the stack has rebonded well beyond the defect, and an atom over 5 Å away has moved by over 1 Å. Its energy and levels include that rearrangement."}, {"member": "at a depth of 1.0 Å (O191, which was bonded to two Hf and one Zn)", "note": "In HSE06 these two charges are never the lowest together. In HSE06's charge +4 the passivant has left the vacancy's neighbours, and bonds only to O80 and O234. The vacancy has itself moved or spread, so that charge's energies and levels include a rearrangement, which the bare defect's may lack. Bare: In HSE06's charge +2 every held start rebonded, so that the defect left the site at which it was made, or spread into the glass. A level to a charge that stayed includes that rearrangement, which needn't be undone when the carrier returns. With the passivant: In HSE06's charge +4 every held start rebonded, so that the defect left the site at which it was made, or spread into the glass. A level to a charge that stayed includes that rearrangement, which needn't be undone when the carrier returns. With the passivant: In r²SCAN charge +2 lies 1.46 eV lower, by its relaxation alone, once the defect has moved to a site nearby, which isn't counted here. With the passivant: In charge +4 and 0 the atoms ended in different forms in HSE06 and r²SCAN, so part of their difference is one of structure.", "HSE06": 4.74, "HISS": 5.43, "TASK": 3.96, "r²SCAN": 3.57}]}, {"quantity": "the level +2/0 with the passivant, in eV over the valence edge of amorphous InGaZn₄O₇", "methods_and_checks": ["Plane-wave PAW DFT, with waves that fade out about a cutoff of 510 eV and end at 561, the one k-point (¼, ¼, ¼) and 0.01 eV of Gaussian smearing. The meta-GGA r²SCAN and the screened hybrid HSE06 each relaxed all the atoms, at a fixed lattice. The learned potential PET-MAD proposed the forms. Each defect is in its lowest held charge, and a group such as OH is whole unless a note says otherwise. A layer's band edges are calculated apart, in the same functional on a k-mesh, and lined up by the potential at its inner atoms. They are the bulk material's, and lack a thin layer's confinement, though a monolayer's are those of the lone sheet. A crystal's have r²SCAN's shift from spin–orbit coupling, which nothing else has, and a glass's lie in the tails of its bands. Against 10 measured activation energies of H₂'s reaction with dangling bonds and of the H's loss, with zero-point terms, HSE06 was 0.35 eV off on average (16% of their size). That missed our marks, but beat predicting no change between like cases. The others' mean misses were: HISS 0.36 eV (17%), r²SCAN 0.39 eV (18%). At the Si and Ge of a channel, its barriers counted from H₂ in the gas were on average 0.33 eV too low (21%), and its energies to free an H atom 0.48 eV too high (18%). Some of the measured barriers count from H₂ dissolved in the oxide, which could move that first error by 0.1 eV (6%) either way. Those are all in Si, SiGe, SiC or SiO₂, and no other material's, passivant's or step's energy was checked. r²SCAN's anharmonic X–H stretches were on average 2.6% from 12 measured ones, some of them on free surfaces. That failed our check, as it did no better between like cases than predicting no change. Against 10 measured levels of dangling bonds at Si and SiC under SiO₂, HSE06 was 0.58 eV off on average (28% of the gap). That failed our check, as it did no better between like cases than predicting no change. On Si its +1/0 levels were on average 0.31 eV too low (28%), and its 0/−1 levels 0.13 eV too high (12%). On SiC those of a C adatom over a second-layer C, which may not be the measured centre, were 2.01 eV too high (62%). Against 46 measured levels of main-group defects in bulk crystals, placed in the middle of such stacks' channels, HSE06 gave a value for 43, and was 0.13 eV off on average (7% of the gap). That missed our marks, but beat predicting no change between like cases. Against 24 measured levels of transition metals placed likewise, HSE06 was 0.18 eV off on average (13% of the gap). That passed our check. Against 9 measured levels in insulators, which are less surely assigned, HSE06 gave a value for 7, and was 0.54 eV off on average (8% of the insulator's calculated gap), mostly too low. That missed our marks, but beat predicting no change between like cases. Against 36 measured valence offsets at insulators, HSE06 was 0.73 eV off on average (36% of their size), mostly too low. That missed our marks, but beat predicting no change between like cases. HSE06's isotropic hyperfine couplings were a median of 22% from 9 measured ones. That missed our marks, but beat predicting no change between like cases."], "members": [{"member": "at a depth of 0.2 Å (O236, which was bonded to two Hf and one Zn)", "note": "In HSE06's charge +4 the passivant has left the vacancy's neighbours, and bonds only to O78 and O131. The vacancy has itself moved or spread, so that charge's energies and levels include a rearrangement, which the bare defect's may lack. Bare: In HSE06's charge +2 every held start rebonded, so that the defect left the site at which it was made, or spread into the glass. A level to a charge that stayed includes that rearrangement, which needn't be undone when the carrier returns. Bare: In HSE06's charge +1 the stack has rebonded well beyond the defect, and an atom over 5 Å away has moved by over 1 Å. Its energy and levels include that rearrangement. With the passivant: In HSE06's charge +4 every held start rebonded, so that the defect left the site at which it was made, or spread into the glass. A level to a charge that stayed includes that rearrangement, which needn't be undone when the carrier returns. With the passivant: In r²SCAN charge +2 lies 0.13 eV lower, by its relaxation alone, once the defect has moved to a site nearby, which isn't counted here. With the passivant: In HSE06's charge +2 the stack has rebonded well beyond the defect, and an atom over 5 Å away has moved by over 1 Å. Its energy and levels include that rearrangement."}, {"member": "at a depth of 1.8 Å (O238, which was bonded to three Hf)", "note": "In HSE06's charge +4 the passivant has left the vacancy's neighbours, and bonds only to O142 and O81. That charge's energies and levels are those of the open vacancy with the passivant beside it. Bare: In HSE06's charge +2 every held start rebonded, so that the defect left the site at which it was made, or spread into the glass.", "HSE06": 3.41, "HISS": 3.98, "TASK": 2.52, "r²SCAN": 2.45}]}, {"quantity": "the level +1/0 with the passivant, in eV over the valence edge of amorphous InGaZn₄O₇", "methods_and_checks": ["Plane-wave PAW DFT, with waves that fade out about a cutoff of 510 eV and end at 561, the one k-point (¼, ¼, ¼) and 0.01 eV of Gaussian smearing. The meta-GGA r²SCAN and the screened hybrid HSE06 each relaxed all the atoms, at a fixed lattice. The learned potential PET-MAD proposed the forms. Each defect is in its lowest held charge, and a group such as OH is whole unless a note says otherwise. A layer's band edges are calculated apart, in the same functional on a k-mesh, and lined up by the potential at its inner atoms. They are the bulk material's, and lack a thin layer's confinement, though a monolayer's are those of the lone sheet. A crystal's have r²SCAN's shift from spin–orbit coupling, which nothing else has, and a glass's lie in the tails of its bands. Against 10 measured activation energies of H₂'s reaction with dangling bonds and of the H's loss, with zero-point terms, HSE06 was 0.35 eV off on average (16% of their size). That missed our marks, but beat predicting no change between like cases. The others' mean misses were: HISS 0.36 eV (17%), r²SCAN 0.39 eV (18%). At the Si and Ge of a channel, its barriers counted from H₂ in the gas were on average 0.33 eV too low (21%), and its energies to free an H atom 0.48 eV too high (18%). Some of the measured barriers count from H₂ dissolved in the oxide, which could move that first error by 0.1 eV (6%) either way. Those are all in Si, SiGe, SiC or SiO₂, and no other material's, passivant's or step's energy was checked. r²SCAN's anharmonic X–H stretches were on average 2.6% from 12 measured ones, some of them on free surfaces. That failed our check, as it did no better between like cases than predicting no change. Against 10 measured levels of dangling bonds at Si and SiC under SiO₂, HSE06 was 0.58 eV off on average (28% of the gap). That failed our check, as it did no better between like cases than predicting no change. On Si its +1/0 levels were on average 0.31 eV too low (28%), and its 0/−1 levels 0.13 eV too high (12%). On SiC those of a C adatom over a second-layer C, which may not be the measured centre, were 2.01 eV too high (62%). Against 46 measured levels of main-group defects in bulk crystals, placed in the middle of such stacks' channels, HSE06 gave a value for 43, and was 0.13 eV off on average (7% of the gap). That missed our marks, but beat predicting no change between like cases. Against 24 measured levels of transition metals placed likewise, HSE06 was 0.18 eV off on average (13% of the gap). That passed our check. Against 9 measured levels in insulators, which are less surely assigned, HSE06 gave a value for 7, and was 0.54 eV off on average (8% of the insulator's calculated gap), mostly too low. That missed our marks, but beat predicting no change between like cases. Against 36 measured valence offsets at insulators, HSE06 was 0.73 eV off on average (36% of their size), mostly too low. That missed our marks, but beat predicting no change between like cases. HSE06's isotropic hyperfine couplings were a median of 22% from 9 measured ones. That missed our marks, but beat predicting no change between like cases."], "members": [{"member": "at a depth of 0.2 Å (O236, which was bonded to two Hf and one Zn)", "note": "In HSE06 these two charges are never the lowest together. In HSE06's charge +4 the passivant has left the vacancy's neighbours, and bonds only to O78 and O131. The vacancy has itself moved or spread, so that charge's energies and levels include a rearrangement, which the bare defect's may lack. Bare: In HSE06's charge +2 every held start rebonded, so that the defect left the site at which it was made, or spread into the glass. A level to a charge that stayed includes that rearrangement, which needn't be undone when the carrier returns. Bare: In HSE06's charge +1 the stack has rebonded well beyond the defect, and an atom over 5 Å away has moved by over 1 Å. Its energy and levels include that rearrangement. With the passivant: In HSE06's charge +4 every held start rebonded, so that the defect left the site at which it was made, or spread into the glass. A level to a charge that stayed includes that rearrangement, which needn't be undone when the carrier returns. With the passivant: In r²SCAN charge +2 lies 0.13 eV lower, by its relaxation alone, once the defect has moved to a site nearby, which isn't counted here. With the passivant: In HSE06's charge +2 the stack has rebonded well beyond the defect, and an atom over 5 Å away has moved by over 1 Å. Its energy and levels include that rearrangement.", "HSE06": 1.27, "HISS": 1.73, "TASK": 0.4}, {"member": "at a depth of 1.0 Å (O191, which was bonded to two Hf and one Zn)", "note": "In HSE06 these two charges are never the lowest together. In HSE06's charge +4 the passivant has left the vacancy's neighbours, and bonds only to O80 and O234. The vacancy has itself moved or spread, so that charge's energies and levels include a rearrangement, which the bare defect's may lack. Bare: In HSE06's charge +2 every held start rebonded, so that the defect left the site at which it was made, or spread into the glass. A level to a charge that stayed includes that rearrangement, which needn't be undone when the carrier returns. With the passivant: In HSE06's charge +4 every held start rebonded, so that the defect left the site at which it was made, or spread into the glass. A level to a charge that stayed includes that rearrangement, which needn't be undone when the carrier returns. With the passivant: In r²SCAN charge +2 lies 1.46 eV lower, by its relaxation alone, once the defect has moved to a site nearby, which isn't counted here. With the passivant: In charge +4 and 0 the atoms ended in different forms in HSE06 and r²SCAN, so part of their difference is one of structure.", "HSE06": 1.19, "HISS": 1.71, "TASK": 0.14, "r²SCAN": 0.41}], "agreement": {"margin": 0.05, "HISS against HSE06": {"on_each_member's_sign": {"agree": 2, "disagree": 0}, "on_each_pair's_order": {"agree": 0, "disagree": 0, "too_close_to_tell": 1}, "mean_difference": 0.49, "mean_absolute_difference_as_percent_of_the_mean_size": 39.8, "mean_absolute_difference_in_changes_between_members_as_percent_of_their_mean_size": 75.0}, "TASK against HSE06": {"on_each_member's_sign": {"agree": 2, "disagree": 0}, "on_each_pair's_order": {"agree": 1, "disagree": 0}, "mean_difference": -0.96, "mean_absolute_difference_as_percent_of_the_mean_size": 78.0, "mean_absolute_difference_in_changes_between_members_as_percent_of_their_mean_size": 225.0}}}]}